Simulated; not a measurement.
{"formula": "V2Ni3Si", "space_group": "P6_3/mmc", "property": "relaxed structure and formation energy", "method": {"name": "r²SCAN", "program": "dft", "known_error": "On magnetic metals in our tests, it missed measured formation enthalpies by 0.08 eV per atom and volumes by 2% on average. Its competing phases and elements may have used any of our builds. Put on one zero, their energies agreed within 0.13 meV per atom in nine of ten, but about one magnetic run in fifty ended in another state."}, "notes": ["A learned potential took the relaxation's first steps, and DFT finished it. No distortion of lower symmetry was looked for, except any that an order of spins or orbitals brings, so the crystal may be unstable against one.", "The hull is built from a list of measured and predicted phases of these elements, in the same method. Most of those were relaxed by a learned potential and then loosely by DFT, which in a few left the potential's cell as it was.", "In our tests the cohesive energies of 22 transition metals missed by 0.4 eV per atom on average, and a compound carries its elements' errors in proportion.", "The states at the Fermi level are averaged over about 0.1 eV.", "The formation energy is relative to bcc V, ferromagnetic fcc Ni and diamond Si.", "Our list of phases has no other structure of this formula, so none was compared.", "r²SCAN can give a metal moments that are too large, or that the real one lacks, and can choose the wrong order."], "structure": {"cell": {"a": 4.711, "c": 7.283}, "sites": [["V", "4f", "1/3", "2/3", 0.0673], ["Ni", "6h", 0.8297, 0.6594, 0.25], ["Si", "2a", 0, 0, 0]], "relaxed_in": "r²SCAN", "before_relaxation": {"source": "a calculated one from the Alexandria database", "space_group": "P6_3/mmc", "cell": {"a": 4.726, "c": 7.389}, "sites": [["V", "4f", "1/3", "2/3", 0.0639], ["Ni", "6h", 0.8299, 0.6598, 0.25], ["Si", "2a", 0, 0, 0]]}}, "values": {"formation_energy_eV_per_atom": -0.431, "energy_above_hull_meV_per_atom": 0, "cohesive_energy_eV_per_atom": 5.09, "band_gap_eV": 0.0, "states_at_fermi_level_per_eV_per_atom": 0.46, "unenhanced_sommerfeld_coefficient_mJ_per_K2_per_mol_of_atoms": 1.08, "density_g_per_cm3": 7.26, "volume_Å3_per_atom": 11.67, "magnetic_order": "ferromagnetic", "kind_of_order_is_decided_in_this_method": true, "net_moment_μB_per_formula_unit": 3.87, "dimensions_of_bonding": 3, "is_polar": false, "nearest_neighbours_Å": {"Ni–Si": 2.29, "V–V": 2.66}, "neighbours": {"V": "4 V (1 at 2.66 and 3 at 2.89 Å), 9 Ni (3 at 2.67 and 6 at 2.71 Å) and 3 Si at 2.76 Å", "Ni": "2 Si at 2.29 Å, 4 Ni (2 at 2.30 and 2 at 2.41 Å) and 6 V (2 at 2.67 and 4 at 2.71 Å) [icosahedron]", "Si": "6 Ni at 2.29 Å and 6 V at 2.76 Å [icosahedron]"}, "shortest_distances_of_other_pairs_Å": {"Si–Si": 3.64}, "lowest_mixture_of_other_formulas": [{"formula": "VNi2", "space_group": "Immm", "share_of_atoms": 0.5, "formation_energy_eV_per_atom": -0.226, "structure_is_from": "the Materials Project"}, {"formula": "VNiSi", "space_group": "Pnma", "share_of_atoms": 0.5, "formation_energy_eV_per_atom": -0.617, "structure_is_from": "the Materials Project"}], "energy_above_that_mixture_meV_per_atom": -10}, "notes_on_the_results": {"notes": ["The relaxed crystal is itself among the listed phases, one from our own calculations."]}, "run_times": {"relaxation_and_ground_state": ["The learned potential PET-OMat, first guess at the structure, which DFT may not use (12 atoms): 12 s on 4 vCPUs (Intel Xeon).", "r²SCAN single point, 7 runs (12 atoms): from 13 s (75 k-points, spin-polarised) to 43 s (486 k-points, spin-polarised, light settings) on 4 vCPUs (Intel Xeon), summing to 3.5 min.", "r²SCAN single point, 12 runs (spin-polarised): from 7 s (12 atoms, 847 k-points) to 1.8 min (48 atoms, 216 k-points, light settings) on 16 vCPUs, summing to 7.2 min.", "r²SCAN relaxation, 4 runs (spin-polarised): from 19 s (12 atoms, 320 k-points, 6 steps) to 60 s (24 atoms, 192 k-points, 5 steps) on 16 vCPUs (Intel Xeon), summing to 2.7 min.", "r²SCAN single point with band energies (12 atoms, 968 k-points, bands at 138 k-points, spin-polarised): 18 s on 16 vCPUs (Intel Xeon).", "Together these used 3.0 vCPU-hours."]}}